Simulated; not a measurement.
{"formula": "Ca2ScAlS5", "space_group": "Cmc2_1", "property": "lattice thermal conductivity", "of": {"temperature_K": 300}, "method": {"name": "the phonons' Boltzmann equation with three-phonon, four-phonon and isotope scattering, and wave-like tunnelling between branches, on forces from r²SCAN", "program": "The DFT code, phono3py 4.13 and FourPhonon 1.3, with our own scripts for the force constants", "known_error": "In our test of r²SCAN near 300 K on 44 crystals that are bonded in three dimensions, it lay typically 13% above single crystals' measured values and 50% above polycrystals', and one in ten was off by a factor of 2."}, "notes": ["The crystal is taken as perfectly ordered, and any mixing of its elements on one kind of site, as in a solid solution, would usually lower the conductivity, and greatly if their masses differ widely.", "The conductivity is a mean over directions, for the perfect lattice as it is at 0 K, whether or not that survives to this temperature.", "The force constants were fitted to the forces in 78 randomly displaced supercells, with Born charges found by perturbation theory with r²SCAN.", "The strongest bonds set the cubic forces' share, which says little of a loosely held atom.", "The carriers' medians are weighted by the heat that each mode carries, and that of the free path needn't be the product of the other two. These medians follow whichever modes still carry the heat, so more scattering can raise them.", "The carriers' speed along a direction is only its part that way, and the figures that name no direction are of the mean.", "Branches are counted from the lowest at each wavevector.", "The phonons' mesh has 390 wavevectors, and a listed mode's share of the heat is that of all its equivalent wavevectors together. The modes nearest Γ also stand for the longer waves that the mesh misses, so their shares, and those of the lowest frequencies, depend on the mesh.", "Tunnelling between branches is in the conductivity, and is left out of the shares of the heat and of the medians.", "An element's sites are numbered in the order in which the structure lists them.", "Wavevectors q are in the reciprocal axes of the conventional cell. After ≡ comes the shortest equivalent one.", "The remaining notes are on the crystal's structure and ground state.", "The gap in r²SCAN is typically 20 to 30% too narrow, by our tests."], "structure": {"cell": {"a": 3.767, "b": 16.714, "c": 12.063}, "sites": [["Ca", "4a", 0, 0.1108, 0], ["Ca", "4a", 0, 0.131, 0.3512], ["Sc", "4a", 0, 0.2111, 0.6424], ["Al", "4a", 0, 0.4412, 0.2402], ["S", "4a", 0, 0.0476, 0.6347], ["S", "4a", 0, 0.2879, 0.9995], ["S", "4a", 0, 0.311, 0.2926], ["S", "4a", 0, 0.3583, 0.6694], ["S", "4a", 0, 0.4973, 0.9006]], "relaxed_in": "r²SCAN", "starting_structure": "a calculated one from the Alexandria database"}, "values": {"conductivity_W_per_m_K": 2.1, "conductivity_by_axis_W_per_m_K": {"a": 3.9, "b": 1.2, "c": 1.2}, "isotopically_pure_conductivity_W_per_m_K": 2.1, "conductivity_in_100_nm_grains_W_per_m_K": 1.8, "conductivity_by_axis_within_one_100_nm_grain_W_per_m_K": {"a": 3.4, "b": 0.92, "c": 1.0}, "frequency_below_which_heat_is_carried_in_100_nm_grains_cm-1": {"50%": 97, "90%": 248}, "percent_of_heat_by_the_lowest_three_branches_in_100_nm_grains": 40, "lattice_thermal_diffusivity_mm2_per_s": 1.2, "isochoric_heat_capacity_MJ_per_m3_K": 1.76, "heat_carriers": {"median_free_path_nm": 7.0, "median_speed_km_per_s": 2.4, "median_lifetime_ps": 3.0, "percent_of_heat_capacity_that_carries_half_the_heat": 1.9}, "heat_carriers_along_the_best_direction": {"median_speed_km_per_s": 1.9, "median_lifetime_ps": 2.5, "percent_of_heat_capacity_that_carries_half_the_heat": 3.1}, "heat_carriers_along_the_worst_direction": {"median_speed_km_per_s": 2.4, "median_lifetime_ps": 8.0, "percent_of_heat_capacity_that_carries_half_the_heat": 0.13}, "frequency_below_which_heat_is_carried_cm-1": {"50%": 74, "90%": 223}, "percent_of_heat_by_frequency_cm-1": {"0 to 50": 35, "50 to 100": 24, "100 to 150": 19, "150 to 200": 9, "200 to 250": 4, "250 to 300": 2, "300 to 350": 2, "over 350": 5}, "percent_of_heat_by_branch": {"1": 14, "2": 19, "3": 16, "4": 4, "5": 5, "6": 3, "7 to 54": 39}, "modes_that_carry_the_most_heat": [{"branch": 3, "at": "q = (1/13, 0, 0)", "equivalent_wavevectors": 2, "frequency_cm-1": 47, "speed_km_per_s": 6.5, "lifetime_ps": 14, "percent_of_heat": 3.9}, {"branch": 2, "at": "q = (1/13, 1/3, 1/5)", "equivalent_wavevectors": 8, "frequency_cm-1": 41, "speed_km_per_s": 3.4, "lifetime_ps": 12, "percent_of_heat": 2.7}, {"branch": 1, "at": "q = (1/13, 0, 0)", "equivalent_wavevectors": 2, "frequency_cm-1": 24, "speed_km_per_s": 3.6, "lifetime_ps": 29, "percent_of_heat": 2.4}, {"branch": 2, "at": "q = (0, 1/3, 0)", "equivalent_wavevectors": 2, "frequency_cm-1": 24, "speed_km_per_s": 3.5, "lifetime_ps": 30, "percent_of_heat": 2.4}, {"branch": 2, "at": "q = (1/13, 0, 1/5)", "equivalent_wavevectors": 4, "frequency_cm-1": 30, "speed_km_per_s": 3.3, "lifetime_ps": 17, "percent_of_heat": 1.9}, {"branch": 2, "at": "q = (0, 1/3, 1/5)", "equivalent_wavevectors": 4, "frequency_cm-1": 31, "speed_km_per_s": 3.4, "lifetime_ps": 15, "percent_of_heat": 1.8}, {"branch": 3, "at": "q = (1/13, 0, 1/5)", "equivalent_wavevectors": 4, "frequency_cm-1": 53, "speed_km_per_s": 5.5, "lifetime_ps": 5.5, "percent_of_heat": 1.7}, {"branch": 3, "at": "q = (0, 1/3, 1/5)", "equivalent_wavevectors": 4, "frequency_cm-1": 48, "speed_km_per_s": 4.8, "lifetime_ps": 6.8, "percent_of_heat": 1.6}], "heat_capacity_weighted_anharmonic_linewidth_percent_of_frequency": 2.2, "cubic_forces_at_classical_thermal_displacements_percent_of_harmonic": 19, "four_phonon_percent_of_heat_carrying_phonons_scattering": 13, "tunnelling_percent_of_conductivity": 14}, "ground_state": {"method": "r²SCAN", "program": "dft", "energy_above_hull_meV_per_atom": 28, "magnetic_order": "none"}, "notes_on_the_results": {"notes": ["The conductivity would be 17% higher without four-phonon scattering, and 4% lower in the relaxation-time approximation.", "Our own correction for the longest sound waves, which phono3py's mesh samples poorly, gives 11% of the conductivity.", "The grains' walls are taken to scatter every phonon. The conductivity in grains includes 0.29 W/(m K) of tunnelling, which was calculated again with the walls' scattering added to the modes' widths. The values by axis within one grain include tunnelling.", "Tunnelling isn't calculated again for the mean values without four-phonon scattering and with one isotope of each element, but is held at 0.29 W/(m K).", "By the fitted force constants, the lowest optical mode at Γ is 67 cm⁻¹, with 49% of its kinetic energy on S (15% on S1 and 12% on S4), 28% on Ca (20% on Ca1) and 17% on Sc; and the lowest mode of the waves that double the cell, at the zone-boundary point q = (1, 0, 0) ≡ (0, 1, 0), is 41 cm⁻¹, with 46% of its kinetic energy on S (13% on S4 and 13% on S5) and 40% on Ca (30% on Ca1). A mode can be low because its atoms are heavy, so these shares needn't show which atom is held most loosely.", "A separate calculation of its harmonic spectrum, by frozen waves, found no imaginary mode at its own wavevectors."]}, "run_times": {"this_property": ["Drawing of randomly displaced supercells: 2 s on 4 vCPUs (AMD EPYC).", "r²SCAN single point, 82 runs: from 8 s (54 atoms, 2×2×2 k-mesh) to 37 s (90 atoms, 12 k-points) on 16 vCPUs (AMD EPYC), summing to 22 min.", "r²SCAN DFPT permittivity and Born charges with their ground state (18 atoms, 81 k-points, further k-points of its own for the field's response): 46 s on 16 vCPUs (AMD EPYC).", "phono3py and FourPhonon, phonon Boltzmann transport with three-phonon scattering and randomly sampled four-phonon processes, after a fit of force constants to given forces (18 atoms, 390 three-phonon q-points): 4.5 min on 16 vCPUs (AMD EPYC).", "Together these used 7.3 vCPU-hours."]}}